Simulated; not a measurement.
{"property": "core-level binding energies and their shifts (XPS)", "surface": "hydroxylated monoclinic ZrO₂(-111), with 4.5 bridging OH per nm²", "species": "BuPO3H2 (butylphosphonic acid), after a reaction on the surface. It is split into C4H10O3P (bonded to the surface's Zr) and H (bonded to the surface's O). Within the adsorbate 1 O–H bond opened. Within the slab 1 Zr–O bond opened.", "structure_from": "r²SCAN+rVV10 in our DFT code relaxed it, after a search with a learned potential. That search was for the whole adsorbate and met this product on the way, so other products may lie lower, and the barrier to it wasn't calculated. In that functional it lies at -2.92 eV from the clean slab and the free adsorbate.", "series": ["Core levels of the products of the adsorption of butyl compounds, BuX, on hydroxylated monoclinic ZrO₂(-111), with 4.5 bridging OH per nm², changing the head group X", "Core levels of the products of the adsorption of BuPO3H2 on hydroxylated crystalline oxides, changing the oxide"], "slab": "The slab was cut from the bulk crystal, with 3 trilayers, of which the lowest is held. Water was split on it, at places that were sought with the learned potential PET-MAD and ranked in r²SCAN+rVV10. Its back has the same ending, which is held too. Here its cell has 23 H, 81 O, 36 Zr, 4 C and P in all, on 1.33 nm², which makes 0.75 of the added species per nm². Every OH bridges two Zr, whereas half of those on the like face of HfO₂ are terminal, so the two differ in their sites as well as their cation.", "definition": "A binding energy is the energy that takes one electron out of that atom's core shell, with the other electrons relaxed and the nuclei held, as in the main line of an X-ray photoelectron spectrum (XPS). It counts from the clean face's vacuum level, with the substrate's own lines held where they are on the clean face, as spectra are aligned in practice. A measured spectrum counts from the sample's Fermi level, and so lies several eV lower, so it's the distances between the lines here, the substrate's included, that compare with one. A shift is this line less the other, so that a positive one is a higher binding energy. Its initial-state part is the change in the depth of the shell's Kohn–Sham level without a hole, and its final-state part is the rest, which is negative where the hole is better screened. Satellites, multiplets and vibrations are left out.", "method": "Plane-wave PAW DFT in VASP 6.6.1, in r²SCAN, HSE06 and PBEsol, all on that one structure, with a cutoff of 450 eV, real-space projectors, Gaussian smearing of 0.05 eV, the Γ point, and the Coulomb kernel cut off across the vacuum. The PAW files are H, O, Zr_sv, C and P_GW. Each energy is the difference of two self-consistent total energies, with and without the hole (ΔSCF). The hole is spherical and has no spin, and the rest of the core is frozen. The runs have no spin. The electron leaves the slab. Our own classical correction turns the thin slab, with a hole in every cell, into a thick solid with one hole. It treats the hole as a charge in a layered dielectric (after Komsa and Pasquarello, Phys. Rev. Lett. 110, 095505, 2013), whose permittivity is the slab's own answer to a field in r²SCAN. With a hole the bands' fillings are held, with few or no empty bands, so VASP's warnings of too few bands and of their order are expected. The energy is minimised until a step gains under 3 meV, or for at most 16 steps (twice, if those still gain over 30), in PBEsol from the ground state's orbitals, and then in each other functional from the last one's. That aims at the state which grows out of the ground state, though where the hole pulls an empty level down, electrons can drift into it. Charges are Bader's, from critic2, and count the hole's own. They're only a rough guide to a shift, since a hole makes its atom's basin swell, and the border between two atoms of one element moves easily. So a species' gain of Bader electrons overstates what the hole draws from the slab, most of all where its atom is bonded to the surface. A bond here is a distance within about 0.4 Å of the sum of two covalent radii.", "scale": "The calculation gives only differences, so each functional is made to match one measured line of each element, which no shift depends on: P 2p3/2 at 137.04 eV in PH3 gas (our estimate from the 136.87 eV of Perry et al., 1974, on a later calibration); O 1s at 539.9 eV in H2O gas (as given by Ozaki et al., 2016); C 1s at 290.84 eV in CH4 gas (as given by Wang and Chong, 2025); Zr 3d5/2 at 178.8 eV from the Fermi level in zirconium (as given by the X-Ray Data Booklet), with HSE06 made to match r²SCAN on ZrCl4 gas instead. ", "known_errors": "Our lab check was on OH, water and small molecules on oxides, half of them on TiO₂. r²SCAN missed 14 measured shifts between two lines of one element in one sample by 0.30 eV on average, or 11% of their mean size (HSE06 by 0.31 eV and PBEsol by 0.29 eV), and by 1.1 at most, and had the right sign in 14 of the 14 of 0.2 eV or more. It missed 4 distances between lines of unlike elements by 0.34 eV on average, or 0.16% (HSE06 by 0.26 eV and PBEsol by 0.53 eV), and by 0.5 at most. That met our own marks. It had no case like this one, with such a species on this sort of substrate, so these values' errors may be larger. A transition metal's own line in a compound is less sure: r²SCAN missed 6 measured shifts of Ti, Cr, Fe and Co between gases by 0.45 eV on average, or 18% (HSE06 by 0.30 eV). The scale of Zr is set in a metallic crystal, and carries over to other materials less well. On such scales r²SCAN's binding energies of gases were off from measurements by -0.1 to +0.1 eV for Sn, -1.2 to -0.3 eV for Ti, -1.1 to -0.3 eV for Cr, +0.3 to +0.4 eV for Fe and +0.2 to +0.9 eV for Co (at most 0.3%), and no other element was tested. A distance between such a line and another element's has that error too, and shifts between like compounds should be surer. On the molecules by which we chose the PAW files, r²SCAN's shifts differed on average from those of all-electron PySCF, whose whole core relaxes, by 0.25 eV for P (7%; 6 molecules; 0.10 eV in the final-state part alone), 0.03 eV for O (2%; 8 molecules; 0.05 eV in the final-state part alone), 0.05 eV for C (1%; 10 molecules; 0.03 eV in the final-state part alone) and 0.05 eV for Zr (2%; 4 molecules; 0.05 eV in the final-state part alone). In tests on a few insulators and semiconductors, a line moved by 0.03 eV on average and 0.16 at most with the holes twice as far apart, at the same coverage (21 holes, in PBEsol); by 0.03 eV on average and 0.10 at most with a thicker slab (9 holes, in PBEsol); by 0.01 eV on average and 0.08 at most with a finer k-mesh (15 holes, in PBEsol); by 0.03 eV on average and 0.13 at most with a cutoff of 600 eV and exact projectors (9 holes, in r²SCAN). Between our thin slabs of one compound, the distance of the substrate's own lines from each other varies by up to about 0.4 eV (0.7 in SrTiO₃). No shift of a surface species from a free molecule was checked against measurements, and such a one also has the error of the face's vacuum level. The lines are for this coverage, and include the field of the species in the other cells. In three PBEsol tests outside metals, a quarter of the coverage moved a line by 0.14 to 0.37 eV, or 14 to 27% of the species' change to the vacuum level. A line also depends on its structure: bonds 0.02 Å shorter moved one molecule's Hf 4f by 0.22 eV.", "substrate": {"about": "Its own lines are of a hole on one atom near the clean slab's middle, which is only 5 Å under its outermost atoms, moved by their initial-state shifts to the mean of that element's atoms there.", "binding_energy_eV": {"Zr 3d5/2": {"r²SCAN": 186.1, "HSE06": 186.12, "PBEsol": 185.78}, "O 1s": {"r²SCAN": 534.66, "HSE06": 534.63, "PBEsol": 534.83}}, "standard_deviation_of_those_atoms'_levels_in_r²SCAN_eV": {"Zr": 0.05, "O": 0.22}, "electronic_permittivity_in_the_slab's_middle_in_r²SCAN": 4.9, "change_of_the_vacuum_level_from_the_clean_face's_in_r²SCAN_eV": -0.13}, "lines": [{"line": "P 2p3/2", "atom": "P1", "which_is": "P in C4H10O3P, bonded to 3 O and C", "atoms_like_it_with_itself": 1, "bond_lengths_ang": {"O": [1.5, 1.53, 1.63], "C": [1.79]}, "height_over_the_clean_face's_outermost_heavy_atom_ang": 1.4, "binding_energy_eV": {"r²SCAN": 137.82, "HSE06": 137.92, "PBEsol": 137.56}, "shifts": [{"from": "free BuPO3H2's P bonded to 3 O and C", "eV": {"r²SCAN": -1.44, "HSE06": -1.45, "PBEsol": -1.47}, "initial-state_part_in_r²SCAN_eV": -0.05, "final-state_part_in_r²SCAN_eV": -1.39}], "in_r²SCAN": {"bader_charge_without_and_with_the_hole_e": [3.48, 2.78], "species'_gain_of_bader_electrons_with_the_hole": 0.18, "correction_for_the_hole's_images_already_included_eV": 2.71}}, {"line": "O 1s", "atom": "O2", "which_is": "O in C4H10O3P, bonded to P, and to Zr of the surface", "atoms_like_it_with_itself": 1, "bond_lengths_ang": {"P": [1.53], "surface Zr": [2.15]}, "height_over_the_clean_face's_outermost_heavy_atom_ang": 0.4, "binding_energy_eV": {"r²SCAN": 536.0, "HSE06": 535.97, "PBEsol": 536.04}, "shifts": [{"from": "the substrate's own line", "eV": {"r²SCAN": 1.34, "HSE06": 1.34, "PBEsol": 1.21}, "initial-state_part_in_r²SCAN_eV": 0.36, "final-state_part_in_r²SCAN_eV": 0.98}, {"from": "free BuPO3H2's O bonded to P", "eV": {"r²SCAN": -0.72, "HSE06": -0.73, "PBEsol": -0.78}, "initial-state_part_in_r²SCAN_eV": 0.94, "final-state_part_in_r²SCAN_eV": -1.66}], "in_r²SCAN": {"bader_charge_without_and_with_the_hole_e": [-1.5, -0.87], "species'_gain_of_bader_electrons_with_the_hole": 0.19, "correction_for_the_hole's_images_already_included_eV": 2.58}}, {"line": "C 1s", "atom": "C3", "which_is": "C in C4H10O3P, bonded to 2 H, C and P", "atoms_like_it_with_itself": 1, "bond_lengths_ang": {"H": [1.09, 1.09], "C": [1.53], "P": [1.79]}, "height_over_the_clean_face's_outermost_heavy_atom_ang": 2.8, "binding_energy_eV": {"r²SCAN": 289.84, "HSE06": 289.91, "PBEsol": 289.88}, "shifts": [{"from": "free BuPO3H2's C bonded to 2 H, C and P", "eV": {"r²SCAN": -1.01, "HSE06": -1.01, "PBEsol": -1.04}, "initial-state_part_in_r²SCAN_eV": 0.01, "final-state_part_in_r²SCAN_eV": -1.02}], "in_r²SCAN": {"bader_charge_without_and_with_the_hole_e": [-0.58, -1.36], "species'_gain_of_bader_electrons_with_the_hole": 0.13, "correction_for_the_hole's_images_already_included_eV": 2.9}}, {"line": "O 1s", "atom": "O4", "which_is": "O in C4H10O3P, bonded to H and P, and to Zr of the surface", "atoms_like_it_with_itself": 1, "bond_lengths_ang": {"H": [1.0], "P": [1.63], "surface Zr": [2.52]}, "hydrogen_bonds": ["donated to O, 1.73 Å from the H"], "height_over_the_clean_face's_outermost_heavy_atom_ang": 0.6, "binding_energy_eV": {"r²SCAN": 537.58, "HSE06": 537.57, "PBEsol": 537.51}, "shifts": [{"from": "the substrate's own line", "eV": {"r²SCAN": 2.92, "HSE06": 2.93, "PBEsol": 2.68}, "initial-state_part_in_r²SCAN_eV": 1.54, "final-state_part_in_r²SCAN_eV": 1.38}, {"from": "free BuPO3H2's O bonded to H and P", "eV": {"r²SCAN": -1.9, "HSE06": -1.9, "PBEsol": -1.94}, "initial-state_part_in_r²SCAN_eV": -0.06, "final-state_part_in_r²SCAN_eV": -1.84}], "in_r²SCAN": {"bader_charge_without_and_with_the_hole_e": [-1.49, -0.91], "species'_gain_of_bader_electrons_with_the_hole": 0.19, "correction_for_the_hole's_images_already_included_eV": 2.6}}, {"line": "O 1s", "atom": "O5", "which_is": "O in C4H10O3P, bonded to P", "atoms_like_it_with_itself": 1, "bond_lengths_ang": {"P": [1.5]}, "hydrogen_bonds": ["accepted from O, 1.63 Å from the H"], "height_over_the_clean_face's_outermost_heavy_atom_ang": 1.7, "binding_energy_eV": {"r²SCAN": 535.65, "HSE06": 535.62, "PBEsol": 535.73}, "shifts": [{"from": "the substrate's own line", "eV": {"r²SCAN": 0.99, "HSE06": 0.98, "PBEsol": 0.9}, "initial-state_part_in_r²SCAN_eV": -0.29, "final-state_part_in_r²SCAN_eV": 1.28}, {"from": "free BuPO3H2's O bonded to P", "eV": {"r²SCAN": -1.07, "HSE06": -1.09, "PBEsol": -1.09}, "initial-state_part_in_r²SCAN_eV": 0.3, "final-state_part_in_r²SCAN_eV": -1.37}], "in_r²SCAN": {"bader_charge_without_and_with_the_hole_e": [-1.49, -0.83], "species'_gain_of_bader_electrons_with_the_hole": 0.17, "correction_for_the_hole's_images_already_included_eV": 2.71}}, {"line": "C 1s", "atom": "C6", "which_is": "C in C4H10O3P, bonded to 2 H and 2 C", "atoms_like_it_with_itself": 2, "bond_lengths_ang": {"H": [1.1, 1.1], "C": [1.52, 1.52]}, "height_over_the_clean_face's_outermost_heavy_atom_ang": 3.6, "binding_energy_eV": {"r²SCAN": 289.93, "HSE06": 289.97, "PBEsol": 289.95}, "shifts": [{"from": "free BuPO3H2's C bonded to 2 H and 2 C (the mean of 2 such atoms, at 290.74 eV in r²SCAN, which lie from 290.71 to 290.77)", "eV": {"r²SCAN": -0.81, "HSE06": -0.81, "PBEsol": -0.84}, "initial-state_part_in_r²SCAN_eV": -0.03, "final-state_part_in_r²SCAN_eV": -0.78}], "in_r²SCAN": {"bader_charge_without_and_with_the_hole_e": [0.1, -1.04], "species'_gain_of_bader_electrons_with_the_hole": 0.08, "range_of_the_like_atoms'_initial-state_shifts_from_this_one_eV": [0.0, 0.25], "correction_for_the_hole's_images_already_included_eV": 3.05}}, {"line": "C 1s", "atom": "C7", "which_is": "C in C4H10O3P, bonded to 3 H and C", "atoms_like_it_with_itself": 1, "bond_lengths_ang": {"H": [1.09, 1.09, 1.09], "C": [1.52]}, "height_over_the_clean_face's_outermost_heavy_atom_ang": 3.3, "binding_energy_eV": {"r²SCAN": 289.7, "HSE06": 289.72, "PBEsol": 289.69}, "shifts": [{"from": "free BuPO3H2's C bonded to 3 H and C", "eV": {"r²SCAN": -0.93, "HSE06": -0.92, "PBEsol": -0.96}, "initial-state_part_in_r²SCAN_eV": -0.06, "final-state_part_in_r²SCAN_eV": -0.87}], "in_r²SCAN": {"bader_charge_without_and_with_the_hole_e": [0.0, -1.06], "species'_gain_of_bader_electrons_with_the_hole": 0.07, "correction_for_the_hole's_images_already_included_eV": 3.02}}, {"line": "Zr 3d5/2", "atom": "Zr8", "which_is": "surface Zr bonded to 6 O, and to O of the species", "atoms_like_it_with_itself": 1, "bond_lengths_ang": {"O": [2.01, 2.06, 2.1, 2.12, 2.17, 2.3], "species O": [2.52]}, "height_over_the_clean_face's_outermost_heavy_atom_ang": -1.6, "binding_energy_eV": {"r²SCAN": 185.87, "HSE06": 185.89, "PBEsol": 185.57}, "shifts": [{"from": "the substrate's own line", "eV": {"r²SCAN": -0.23, "HSE06": -0.24, "PBEsol": -0.21}, "initial-state_part_in_r²SCAN_eV": -0.33, "final-state_part_in_r²SCAN_eV": 0.1}], "in_r²SCAN": {"bader_charge_without_and_with_the_hole_e": [2.65, 2.7], "correction_for_the_hole's_images_already_included_eV": 2.29}}, {"line": "Zr 3d5/2", "atom": "Zr9", "which_is": "surface Zr bonded to 6 O, and to O of the species", "atoms_like_it_with_itself": 1, "bond_lengths_ang": {"O": [2.09, 2.1, 2.14, 2.2, 2.2, 2.27], "species O": [2.15]}, "height_over_the_clean_face's_outermost_heavy_atom_ang": -1.7, "binding_energy_eV": {"r²SCAN": 186.21, "HSE06": 186.24, "PBEsol": 185.88}, "shifts": [{"from": "the substrate's own line", "eV": {"r²SCAN": 0.11, "HSE06": 0.12, "PBEsol": 0.1}, "initial-state_part_in_r²SCAN_eV": 0.02, "final-state_part_in_r²SCAN_eV": 0.09}], "in_r²SCAN": {"bader_charge_without_and_with_the_hole_e": [2.67, 2.72], "correction_for_the_hole's_images_already_included_eV": 2.32}}, {"line": "O 1s", "atom": "O10", "which_is": "surface O bonded to 2 H and Zr", "atoms_like_it_with_itself": 1, "bond_lengths_ang": {"H": [0.97, 1.01], "Zr": [2.26]}, "hydrogen_bonds": ["donated to O, 1.63 Å from the H"], "height_over_the_clean_face's_outermost_heavy_atom_ang": 0.9, "binding_energy_eV": {"r²SCAN": 537.96, "HSE06": 537.97, "PBEsol": 537.87}, "shifts": [{"from": "the substrate's own line", "eV": {"r²SCAN": 3.3, "HSE06": 3.34, "PBEsol": 3.04}, "initial-state_part_in_r²SCAN_eV": 1.39, "final-state_part_in_r²SCAN_eV": 1.91}], "in_r²SCAN": {"bader_charge_without_and_with_the_hole_e": [-1.34, -0.87], "correction_for_the_hole's_images_already_included_eV": 2.58}}], "agreement_of_the_functionals": {"shifts_whose_sign_they_agree_on": 12, "shifts_whose_sign_they_disagree_on": 0, "other_shifts_within_0.1_eV_of_zero_in_one_or_more": 1, "their_mean_span": "0.08 eV, or 6% of the shifts' mean size"}, "clean_face's_top_atoms'_binding_energies_in_r²SCAN_eV": ["O bonded to H and 2 Zr, 0.0 Å deep: 535.68", "O bonded to H and 2 Zr, 0.3 Å deep: 536.22", "Zr bonded to 7 O, 1.2 Å deep: 186.55", "O bonded to 3 Zr, 1.2 Å deep: 534.07", "Zr bonded to 6 O, 1.7 Å deep: 185.88", "O bonded to 4 Zr, 2.6 Å deep: 534.58", "Zr bonded to 7 O, 2.0 Å deep: 186.24", "O bonded to 3 Zr, 1.8 Å deep: 534.34", "O bonded to 3 Zr, 2.8 Å deep: 534.17"], "structure": {"about": "In Å, with z along the outward normal. The atoms with lines are numbered, and the rest of the species and the slab's nearest atoms follow.", "cell_ang": [[11.97, 0.0, 0.0], [-4.981, 11.115, 0.0], [0.0, 0.0, 25.0]], "atoms": ["P1 0.00 0.00 0.00", "O2 0.63 -1.03 -0.94", "C3 -0.70 -0.87 1.40", "O4 -1.32 0.64 -0.71", "O5 0.94 1.10 0.38", "C6 -2.34 -2.61 2.26", "C7 -3.50 -3.53 1.92", "Zr8 -2.28 0.07 -2.97", "Zr9 0.84 -1.17 -3.08", "O10 3.30 0.31 -0.43", "C -1.84 -1.83 1.05", "H -4.36 -2.96 1.57", "H -3.24 -4.23 1.13", "H -3.82 -4.10 2.79", "H -1.51 -3.19 2.68", "H -2.64 -1.90 3.04", "H -1.50 -2.55 0.29", "H -2.66 -1.27 0.60", "H -1.04 -0.11 2.11", "H 0.13 -1.41 1.88", "H -1.07 1.56 -1.01", "H 3.18 -0.64 -0.27", "H 2.44 0.73 -0.12", "O -0.27 2.98 -1.60", "O -2.32 -0.27 -4.96", "O -2.67 2.07 -2.69", "O -1.14 -1.78 -2.83", "O 1.24 -3.13 -3.72", "O -3.56 -1.43 -2.23", "O -0.25 0.66 -3.18", "H 0.24 3.23 -0.82", "H -0.26 -3.61 -1.16", "O 2.13 0.42 -3.89", "O 2.89 -1.61 -2.43", "Zr 3.88 0.41 -2.61", "O 0.45 -1.20 -5.31", "O -4.41 0.55 -3.69", "H -5.01 -3.00 -0.97", "O -0.79 -4.26 -1.63", "O 2.77 2.27 -2.27", "O 5.58 -0.67 -1.66", "H 6.04 -0.15 -1.00", "O -4.56 -3.76 -1.37", "Zr -1.89 4.12 -2.62", "Zr 0.99 2.28 -3.36"]}, "run_times": ["the ground state of a slab in VASP, in PBEsol and then r²SCAN and then HSE06, with its answer to a field (145 atoms): 2,567 s on 16 vCPUs (AMD EPYC).", "a core hole of a slab in VASP, in PBEsol and then r²SCAN and then HSE06, 10 runs (145 atoms): 1,794 to 3,297 s each on 16 vCPUs (AMD EPYC, Intel Xeon)."]}